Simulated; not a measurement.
{"formula": "Pb8Te", "space_group": "I4/mmm", "property": "orbital make-up of the electronic states", "method": {"name": "r²SCAN, with Löwdin's projections of the states", "program": "our DFT code", "known_error": "In our tests on 61 crystals, our DFT code and VASP agreed within 0.05 eV on a centre and 1 point on a share nine times in ten, but another choice of orbitals often changes a share by 10 to 60% of itself, and typically moves a centre by 0.1 eV, or by 0.3 for an early metal's d and 0.7 for a metal's p."}, "notes": ["Our DFT code projects the states on free atoms' orbitals, made orthogonal by Löwdin's method, and our own script averages over energy, so counts and shares are approximate.", "A shell's centre is the mean energy of the middle 80% of its filled states, over all its element's atoms, and its marks are the means around their 10% and 90% points. Its count includes its share of the bonds, so a formally empty shell has one too.", "Energies are from the Fermi level, and states are counted down to −17 eV. A shell may have gaps between its marks, so its centre is a mean and needn't be a level. Weight in a distant band can pull a mark far out, and the centre too.", "Densities of states are of both spins, and are converged to about 5%, except beside narrow peaks and in dips. Those at the Fermi level are averaged over about 0.1 eV, so beside a steep edge they take in its tail.", "The rest of the states lies in shells that aren't named, such as most elements' outer s, or in no orbital, as between the atoms.", "These states are calculated without spin–orbit coupling, which would split Pb 6p and Te 5p."], "structure": {"cell": {"a": 10.508, "c": 5.087}, "sites": [["Pb", "8h", 0.3304, 0.3304, 0], ["Pb", "8i", 0.3334, 0, 0], ["Te", "2a", 0, 0, 0]], "relaxed_in": "r²SCAN", "starting_structure": "a calculated one from the Alexandria database"}, "values": {"filled_shells": {"Pb 6s": {"electrons_per_atom": 1.8, "centre_eV": -8.25, "lower_mark_eV": -10.5, "upper_mark_eV": -4.0}, "Pb 6p": {"electrons_per_atom": 2.1, "centre_eV": null, "lower_mark_eV": null, "upper_mark_eV": -0.5}, "Te 5s": {"electrons_per_atom": 1.9, "centre_eV": -11.13, "lower_mark_eV": -12.1, "upper_mark_eV": -6.6}, "Te 5p": {"electrons_per_atom": 4.2, "centre_eV": -2.67, "lower_mark_eV": -4.9, "upper_mark_eV": -0.6}}, "states_at_the_fermi_level_per_eV_per_atom": 0.53, "mean_states_per_eV_per_atom_in_ranges_from_the_fermi_level": {"−1.5 to 0 eV": 0.51, "−0.3 to 0 eV": 0.53, "0 to 0.3 eV": 0.57, "0 to 1.5 eV": 0.57}, "shares_at_the_fermi_level_percent": {"Pb 6p": 74, "Te 5p": 13, "Pb 6s": 9, "Te 5s": 1, "the rest": 3}, "states_at_the_fermi_level_per_eV_per_atom_of_its_element": {"Pb 6s": 0.054, "Pb 6p": 0.44, "Te 5s": 0.04, "Te 5p": 0.63}}, "ground_state": {"method": "r²SCAN", "program": "our DFT code", "energy_above_hull_meV_per_atom": 105, "magnetic_order": "none"}, "notes_on_the_results": {"notes": ["Part of Pb 6p lies far down, among the s bands, which pull its lower mark down to −9.2 eV, and can pull its centre too, which comes out at −2.84 eV, so neither is given as a value.", "Within 1.5 eV of the Fermi level the density of states, per eV and atom and averaged over about 0.1 eV, is highest (0.71) at +1.45 eV. Within 1.5 eV of the Fermi level it is lowest (0.43) at −1.25 eV."]}, "run_times": {"this_property": ["Our DFT code, r²SCAN single point with density of states (9 atoms, 8×8×8 k-mesh, 14×14×14 k-mesh for the density of states): 37 s on 16 vCPUs (AMD EPYC)."]}}